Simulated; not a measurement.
{"formula": "TbPdGa", "space_group": "Pnma", "property": "Bader charges", "method": {"name": "r²SCAN, with Bader's analysis of the density", "program": "our DFT code", "known_error": "In our tests on ten compounds of lanthanides with 4f in the core, our DFT code's charge on the lanthanide was 0.03 to 0.08 e higher than VASP's, and no other element's differed by more."}, "notes": ["A Bader charge is not an oxidation state: in a salt it's usually smaller, and in an alloy it also counts how the atoms share the space.", "Our own script averages the atoms' charges, and gives any maximum of the density on a bond between two like atoms of a non-metal or metalloid to those atoms.", "Electrons between the atoms, as in an electride, count as an atom's unless the density has a maximum there.", "The remaining notes are on the crystal's structure and ground state.", "Tb is calculated as trivalent, with its 4f electrons held in the core, so their moment and levels are left out. Its PAW file is pslibrary's, regenerated with an added f projector that was set by agreement with VASP."], "caution": "The crystal's structure or ground state is in some doubt; see the notes after the results.", "values": {"mean_charges_e": {"Tb": 1.56, "Pd": -1.31, "Ga": -0.25}, "mean_basin_volumes_Å3": {"Tb": 17.3, "Pd": 23.4, "Ga": 18.1}}, "structure": {"cell": {"a": 6.971, "b": 4.464, "c": 7.555}, "sites": [["Tb", "4c", 0.0182, 0.25, 0.1997], ["Pd", "4c", 0.2865, 0.25, 0.9067], ["Ga", "4c", 0.1785, 0.25, 0.5783]], "relaxed_in": "r²SCAN", "starting_structure": "a calculated one from the Materials Project"}, "ground_state": {"method": "r²SCAN", "program": "our DFT code", "energy_above_hull_meV_per_atom": 0, "magnetic_order_without_4f_moments": "none"}, "notes_on_the_results": {"notes": ["The remaining notes are on the crystal's structure and ground state.", "Learned potentials relaxed some other structures of this formula and put them higher, and DFT didn't calculate them, so one may still be lower."]}, "run_times": {"this_property": ["Our DFT code, r²SCAN single point with Bader charges (12 atoms, 400 k-points): 27 s on 16 vCPUs (AMD EPYC)."]}}